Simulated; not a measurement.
{"formula": "PTe2O7", "space_group": "Pca2_1", "property": "relaxed structure and formation energy", "method": {"name": "r²SCAN", "program": "our DFT code", "known_error": "On oxides and halides in our tests, it missed measured formation enthalpies by 0.07 eV per atom and volumes by 1% on average. Its competing phases and elements may have used any of our builds. Put on one zero, their energies agreed within 0.13 meV per atom in nine of ten, but about one magnetic run in fifty ended in another state."}, "notes": ["A learned potential took the relaxation's first steps, and DFT finished it. No distortion of lower symmetry was looked for, except any that an order of spins or orbitals brings, so the crystal may be unstable against one.", "The values with spin–orbit coupling rest on a further run, with no atom moved and the spins started along c. All the others leave it out. In our tests on six compounds, our DFT code and VASP differed by 0.01 eV per atom on average in the coupling's effect on the formation energy.", "The hull is built from a list of measured and predicted phases of these elements, in the same method. Most of those were relaxed by a learned potential and then loosely by DFT, which in a few left the potential's cell as it was.", "A label such as Te1 counts that element's sites, in the structure's order.", "Our list of phases has no other structure of this formula, so none was compared.", "r²SCAN can choose the wrong magnetic order, or give one to a crystal that really has none."], "caution": "Some of these results are doubtful; see the notes after them.", "values": {"formation_energy_eV_per_atom": -1.389, "energy_above_hull_meV_per_atom": 100, "cohesive_energy_eV_per_atom": 4.17, "band_gap_eV": 0.43, "gap_is_direct": false, "least_direct_gap_eV": 0.57, "density_g_per_cm3": 4.76, "volume_Å3_per_atom": 13.88, "magnetic_order": "antiferromagnetic", "kind_of_order_is_decided_in_this_method": true, "net_moment_μB_per_formula_unit": 0.0, "formation_energy_with_spin_orbit_eV_per_atom": -1.376, "band_gap_with_spin_orbit_eV": 0.42, "dimensions_of_bonding": 3, "is_polar": true, "nearest_neighbours_Å": {"P–O": 1.53, "Te–O": 1.89}, "neighbours": {"P": "4 O (1 at 1.53, 2 at 1.54 and 1 at 1.56 Å)", "Te1": "6 O (5 at 1.89 to 2.11 and 1 at 2.41 Å)", "Te2": "4 O at 1.90 to 2.16 Å", "O1, O6 and O7": "2 Te at 1.89 to 2.07 Å (123 to 139° apart)", "O2 and O3": "1 P at 1.53 to 1.54 Å and 1 Te at 2.16 to 2.41 Å (P–O–Te 117 to 131°)", "O4 and O5": "1 P at 1.54 to 1.56 Å and 1 Te at 2.06 to 2.11 Å (P–O–Te 126 to 149°)"}, "lowest_mixture_of_other_formulas": [{"formula": "P2Te2O9", "space_group": "Cc", "share_of_atoms": 0.65, "formation_energy_eV_per_atom": -1.753, "structure_is_from": "the Materials Project"}, {"formula": "Te2O5", "space_group": "P2_1", "share_of_atoms": 0.35, "formation_energy_eV_per_atom": -1.001, "structure_is_from": "the Materials Project"}], "energy_above_that_mixture_meV_per_atom": 100}, "structure": {"cell": {"a": 9.124, "b": 7.121, "c": 8.548}, "sites": [["P", "4a", 0.0605, 0.0402, 0], ["Te", "4a", 0.1518, 0.2771, 0.3081], ["Te", "4a", 0.1938, 0.6414, 0.6065], ["O", "4a", 0.0014, 0.5955, 0.6821], ["O", "4a", 0.0623, 0.835, 0.9442], ["O", "4a", 0.0988, 0.8912, 0.5044], ["O", "4a", 0.1304, 0.0433, 0.1672], ["O", "4a", 0.1458, 0.1689, 0.887], ["O", "4a", 0.1703, 0.5453, 0.3996], ["O", "4a", 0.2208, 0.3682, 0.6516]], "relaxed_in": "r²SCAN", "before_relaxation": {"source": "a calculated one from the Alexandria database", "space_group": "Pca2_1", "cell": {"a": 9.228, "b": 7.293, "c": 8.709}, "sites": [["P", "4a", 0.0583, 0.0433, 0], ["Te", "4a", 0.1502, 0.2758, 0.3073], ["Te", "4a", 0.1951, 0.6371, 0.6049], ["O", "4a", 0.0064, 0.5917, 0.6896], ["O", "4a", 0.0529, 0.8385, 0.9521], ["O", "4a", 0.0985, 0.8812, 0.5038], ["O", "4a", 0.1294, 0.045, 0.1647], ["O", "4a", 0.146, 0.1615, 0.8845], ["O", "4a", 0.1712, 0.5413, 0.3998], ["O", "4a", 0.2242, 0.3675, 0.6492]]}}, "notes_on_the_results": {"notes": ["Through its 4 O, P shares corners with 4 Te. Through its 6 O, Te1 shares corners with 3 P and 3 Te (Te–O–Te 123 to 139°). Through its 4 O, Te2 shares corners with 1 P and 3 Te (Te–O–Te 123 to 139°).", "The formation energy is relative to black P (measured enthalpies usually start from red P or else from white P, which lies higher), trigonal Te and O₂ molecules.", "The relaxed crystal is itself among the listed phases, one from the Materials Project, and the Materials Project or the COD lists a sample in its space group.", "The band gap is indirect, from Γ to the zone-boundary point k = (0, 0.5, 0.5). The least direct gap lies at Γ. Here k is in the reciprocal axes of the conventional cell.", "In r²SCAN, a gap as narrow as this crystal's is often half the real one, or less.", "By the formula's charges, its Te has a partly filled s shell, so in the real crystal those ions may split into two valences, and have no moments. In our tests the lowest forms of BaBiO₃, SrBiO₃ and BiO₂ had two Bi sites and no moments."]}, "run_times": {"relaxation_and_ground_state": ["The learned potential PET-MAD, first guess at the structure, which DFT may not use (40 atoms): 14 s on 4 vCPUs (AMD EPYC).", "Our DFT code, r²SCAN single point, 2 runs (40 atoms): 58 s (36 k-points, light settings) and 81 s (16 k-points, spin-polarised) on 4 vCPUs (Intel Xeon).", "Our DFT code, r²SCAN single point, 18 runs (spin-polarised): from 14 s (40 atoms, 36 k-points, light settings) to 83 s (40 atoms, 160 k-points) on 16 vCPUs, summing to 10 min.", "Our DFT code, r²SCAN relaxation, 2 runs (40 atoms, spin-polarised): 48 s (36 k-points, 6 steps) and 2.3 min (72 k-points, 8 steps) on 16 vCPUs.", "Our DFT code, r²SCAN single point with band energies, 3 runs (40 atoms, spin-polarised): from 48 s (24 k-points, bands at 14 k-points) to 2.1 min (72 k-points, bands at 19 k-points) on 16 vCPUs, summing to 4.9 min.", "Our DFT code, r²SCAN+SOC single point with band energies (40 atoms, 24 k-points, bands at 14 k-points): 56 s on 16 vCPUs (AMD EPYC).", "Together these used 5.2 vCPU-hours."]}}